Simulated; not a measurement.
{"formula": "V2Pd9Sn", "space_group": "P4/mmm", "property": "relaxed structure and formation energy", "method": {"name": "r²SCAN", "program": "dft", "known_error": "On magnetic metals in our tests, it missed measured formation enthalpies by 0.08 eV per atom and volumes by 2% on average. Its competing phases and elements may have used any of our builds. Put on one zero, their energies agreed within 0.13 meV per atom in nine of ten, but about one magnetic run in fifty ended in another state."}, "notes": ["A learned potential took the relaxation's first steps, and DFT finished it. No distortion of lower symmetry was looked for, except any that an order of spins or orbitals brings, so the crystal may be unstable against one.", "The values with spin–orbit coupling rest on a further run, with no atom moved and the spins started along c. All the others leave it out.", "The hull is built from a list of measured and predicted phases of these elements, in the same method. Most of those were relaxed by a learned potential and then loosely by DFT, which in a few left the potential's cell as it was.", "In our tests the cohesive energies of 22 transition metals missed by 0.4 eV per atom on average, and a compound carries its elements' errors in proportion.", "The states at the Fermi level are averaged over about 0.1 eV.", "A label such as Pd1 counts that element's sites, in the structure's order.", "The formation energy is relative to bcc V, fcc Pd (ferromagnetic in r²SCAN, unlike the real metal; the moments lower that metal by about 10 meV per Pd atom) and grey Sn.", "Our list of phases has no other structure of this formula, so none was compared.", "r²SCAN puts grey tin, the reference for Sn, about 0.1 eV per atom too far below white tin, the metal (against the real difference in Mehl et al., arXiv:2010.07168). So a metal's formation energy can be about 0.1 eV too high for each Sn atom, as our fit to measured intermetallics also finds, with a wide scatter. That changes its energy above the hull only where elemental Sn is a competing phase.", "r²SCAN can give a metal moments that are too large, or that the real one lacks, and can choose the wrong order."], "structure": {"cell": {"a": 3.914, "c": 11.805}, "sites": [["V", "2g", 0, 0, 0.335], ["Pd", "1c", 0.5, 0.5, 0], ["Pd", "2e", 0, 0.5, 0.5], ["Pd", "2h", 0.5, 0.5, 0.3368], ["Pd", "4i", 0, 0.5, 0.1748], ["Sn", "1a", 0, 0, 0]], "relaxed_in": "r²SCAN", "before_relaxation": {"source": "a calculated one from the Alexandria database", "space_group": "P4/mmm", "cell": {"a": 3.942, "c": 11.87}, "sites": [["V", "2g", 0, 0, 0.3356], ["Pd", "1c", 0.5, 0.5, 0], ["Pd", "2e", 0, 0.5, 0.5], ["Pd", "2h", 0.5, 0.5, 0.3378], ["Pd", "4i", 0, 0.5, 0.1769], ["Sn", "1a", 0, 0, 0]]}}, "values": {"formation_energy_eV_per_atom": -0.345, "energy_above_hull_meV_per_atom": 7, "cohesive_energy_eV_per_atom": 4.47, "band_gap_eV": 0.0, "states_at_fermi_level_per_eV_per_atom": 0.39, "unenhanced_sommerfeld_coefficient_mJ_per_K2_per_mol_of_atoms": 0.93, "density_g_per_cm3": 10.82, "volume_Å3_per_atom": 15.07, "magnetic_order": "antiferromagnetic", "kind_of_order_is_decided_in_this_method": true, "net_moment_μB_per_formula_unit": 0.0, "formation_energy_with_spin_orbit_eV_per_atom": -0.343, "band_gap_with_spin_orbit_eV": 0.0, "states_at_fermi_level_with_spin_orbit_per_eV_per_atom": 0.4, "dimensions_of_bonding": 3, "is_polar": false, "nearest_neighbours_Å": {"V–Pd": 2.72, "Pd–Pd": 2.74, "Pd–Sn": 2.77}, "neighbours": {"V": "12 Pd (4 at 2.72, 4 at 2.76 and 4 at 2.77 Å) [cuboctahedron]", "Pd1": "4 Sn at 2.77 Å and 8 Pd at 2.84 Å [cuboctahedron]", "Pd2": "8 Pd (4 at 2.75 and 4 at 2.77 Å) and 4 V at 2.76 Å [cuboctahedron]", "Pd3": "8 Pd (4 at 2.74 and 4 at 2.75 Å) and 4 V at 2.77 Å [cuboctahedron]", "Pd4": "2 V at 2.72 Å, 8 Pd (2 at 2.74, 4 at 2.77 and 2 at 2.84 Å) and 2 Sn at 2.84 Å [cuboctahedron]", "Sn": "12 Pd (4 at 2.77 and 8 at 2.84 Å) [cuboctahedron]"}, "shortest_distances_of_other_pairs_Å": {"V–V": 3.9, "Sn–Sn": 3.91, "V–Sn": 3.95}, "lowest_mixture_of_other_formulas": [{"formula": "VPd3", "space_group": "I4/mmm", "share_of_atoms": 0.667, "formation_energy_eV_per_atom": -0.278, "structure_is_from": "the Materials Project"}, {"formula": "Pd3Sn", "space_group": "Pm-3m", "share_of_atoms": 0.333, "formation_energy_eV_per_atom": -0.5, "structure_is_from": "the Materials Project"}], "energy_above_that_mixture_meV_per_atom": 7}, "run_times": {"relaxation_and_ground_state": ["The learned potential PET-OMat, first guess at the structure, which DFT may not use (12 atoms): 18 s on 4 vCPUs (AMD EPYC).", "r²SCAN single point, 7 runs (12 atoms): from 18 s (243 k-points, light settings) to 53 s (243 k-points, spin-polarised, light settings) on 4 vCPUs (Intel Xeon), summing to 4.3 min.", "r²SCAN single point, 12 runs (spin-polarised): from 16 s (24 atoms, 98 k-points, light settings) to 76 s (24 atoms, 128 k-points, light settings) on 16 vCPUs (Intel Xeon), summing to 7.1 min.", "r²SCAN relaxation, 3 runs (spin-polarised): from 22 s (12 atoms, 196 k-points, 5 steps) to 51 s (24 atoms, 100 k-points, 4 steps) on 16 vCPUs (Intel Xeon), summing to 1.8 min.", "r²SCAN single point with band energies (12 atoms, 486 k-points, bands at 126 k-points, spin-polarised): 81 s on 16 vCPUs (Intel Xeon).", "r²SCAN single point with density of states (12 atoms, 128 k-points, 1,024-point k-mesh for the density of states, spin-polarised): 16 s on 16 vCPUs (AMD EPYC).", "r²SCAN+SOC single point with density of states (12 atoms, 128 k-points, 1,024-point k-mesh for the density of states): 93 s on 16 vCPUs (Intel Xeon).", "Together these used 3.5 vCPU-hours."]}}